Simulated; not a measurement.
{"formula": "KMgF3", "space_group": "Pm-3m", "property": "the elastic constants, and the bulk, shear and Young's moduli", "method": {"name": "small strains, starting from the crystal as relaxed in revTPSS", "program": "VASP 6.6.1", "run_in": "revTPSS", "as_run": ["VASP strained the relaxed crystal, in revTPSS."], "in_general": "The cell is strained slightly along each independent direction, its atoms are relaxed, and the elastic constants are read from the stresses, in the ground state's own method and magnetic order. The moduli are Hill's means for a dense polycrystal at 0 K. They say how a perfect crystal gives at first, and nothing of when it yields or breaks. Our DFT code, VASP or ABINIT gives the forces and stresses, and our own scripts fit the constants to them. Outside our DFT code they also relax the atoms, and they correct VASP's stress for its cutoff."}, "notes": ["VASP strained the relaxed crystal, in revTPSS."], "values": {"bulk_modulus_in_GPa": 69, "shear_modulus_in_GPa": 47, "Young's_modulus_in_GPa": 116}, "structure": {"cell": {"a": 4.011}, "sites": [["K", "1a", 0, 0, 0], ["Mg", "1b", 0.5, 0.5, 0.5], ["F", "3c", 0, 0.5, 0.5]], "relaxed_in": "revTPSS", "starting_structure": "a measured one from the Crystallography Open Database"}, "notes_on_the_results": {"notes": ["Elastic constants in GPa (atoms relaxed under strains of about 1%): C₁₁ = 134, C₁₂ = 37.0, C₄₄ = 46.7.", "A polycrystal, by Hill's mean: bulk modulus 69.4 GPa, shear modulus 47.5 GPa, Young's modulus 116 GPa, Poisson's ratio 0.22."]}, "run_times": {"this_calculation": ["The learned potential PET-OMat, finite-difference Hessian to precondition DFT's relaxation, 2 runs (5 atoms): 1 s each on 4 vCPUs (AMD EPYC).", "VASP, revTPSS relaxation in a fixed cell for the elastic constants, 2 runs (5 atoms, 7×7×7 k-mesh, 1 step): 36 to 40 s each on 4 vCPUs (Intel Xeon).", "Together these used 5.2 vCPU-minutes."]}}